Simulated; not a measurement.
{"formula": "MgSiAs2", "space_group": "I-42d", "property": "point defect", "of": {"defect": "Mg on Si's site"}, "method": {"name": "r²SCAN supercell at one k-point, searched from several starting structures in PBEsol, corrected for its size, and set against HSE06's band edges", "program": "VASP 6.6.1, with our DFT code for the band edges and the permittivity, and pydefect 0.10.1 for the correction", "known_error": "This sort of defect wasn't checked systematically, but donors' levels deeper than 0.1 eV were 0.4 eV from measured ones on average, and anion vacancies' 0.6 eV; formation energies were 0.5 eV off for Schottky and Frenkel pairs, nearly all in halides, and a like calculation of neutral oxygen vacancies was 0.8 eV off."}, "notes": ["Charges from +4 to −2 were calculated, in a supercell of 48 atoms whose images lie 10.8 Å apart. There, at one k-point, VASP relaxed 21 defect structures with PBEsol, and then, with r²SCAN, the best at each charge that the defect held. A relaxation stops, often at its first step in the second functional, once it is predicted to gain under 4 meV more in the first or 8 meV in the second, and that gain is counted. One that runs out of steps may have up to 50 meV left. The size correction (after Kumagai and Oba) uses a static permittivity of 10.7 to 11.0 by axis.", "Only the nearest neighbours are listed, so longer bonds may be left out.", "The remaining notes are on the crystal's structure and ground state.", "The gap in r²SCAN is typically 20 to 30% too narrow, by our tests."], "caution": "Some of these results are doubtful; see the notes after them.", "structure": {"cell": {"a": 5.917, "c": 10.686}, "sites": [["Mg", "4a", 0, 0, 0], ["Si", "4b", 0, 0, 0.5], ["As", "8d", 0.2865, 0.25, 0.125]], "relaxed_in": "r²SCAN", "starting_structure": "a calculated one from the Materials Project"}, "values": {"stable_charges": null, "transition_levels": null, "formation_energy_with_fermi_level_at_valence_band_top_eV": null, "formation_energy_with_fermi_level_in_mid_gap_eV": null}, "ground_state": {"method": "r²SCAN", "program": "our DFT code", "energy_above_hull_meV_per_atom": 0, "magnetic_order": "none"}, "notes_on_the_results": {"notes": ["The band edges are HSE06's, by our DFT code, 1.8 eV apart. Aligned by the mean electrostatic potential, HSE06's valence-band top lies 0.22 eV below r²SCAN's, and its conduction-band bottom 0.07 eV above r²SCAN's, whose gap is 1.52 eV with the supercell's settings. Unless it is said below, a deep level stays put while those edges move, so its depth changes by that edge's shift.", "The defect's levels aren't settled, since at a charge of +4 and +2 the whole cell rearranged. Started from the same rearrangement, the perfect supercell gains nothing that matters in PBEsol, so the rearrangement is the defect's own, and reaches too far for this cell.", "The study goes on without counting those runs of the defect, so none of the numbers below is settled. As the Fermi level rises through the gap, the defect's charge goes from +1 to −1, then −2. (+1/−1) isn't settled: it comes out 0.25 eV above the valence-band top and 1.56 eV below the conduction-band bottom, but would move towards the trapped hole's level by as much as that one is too deep. The crossing (+1/−2) doesn't depend on that, and lies 0.39 eV above the valence-band top. (−1/−2) lies 0.66 eV above the valence-band top and 1.14 eV below the conduction-band bottom: its hole traps itself on a single As (one with 3 Mg and 1 Si neighbours), though it is at the point of spreading. That comes from the closed shell's own orbital, counted from the band edge, which avoids the self-interaction that spreads such a carrier. This level moves with that edge, so HSE06's shift is no part of its depth. In our tests a carrier that spreads this far over its neighbours came out 0.2 to 0.3 eV too deep in a cell of the usual size. But one of the defect's orbitals is on the border between those that move with their band edge and those that don't, which leaves its deepest level unsettled.", "At a charge of −2, it has 4 As at 2.54 Å, where Si had 4 As at 2.36 Å. At a charge of +1, with one unpaired electron and 60% of the atoms' spin on two As, it has 4 As at 2.51 to 2.86 Å, where Si had 4 As at 2.36 Å, and lies 0.6 Å off the site, and one As atom has moved 1.1 Å away from the defect's site. At a charge of −1 the defect has the trapped hole. 33% of its orbital is on one As, with 37% in all on four more As nearby. The first As's bond to Si, of 2.28 Å, lengthens by 0.04 Å, and its 3 bonds to Mg, of 2.54 Å, lengthen by between 0.08 and 0.14 Å.", "Formation energy, not settled: 1.48 eV with the Fermi level in mid-gap (2.12 eV at the valence-band top and −0.33 eV at the conduction-band bottom), under the conditions of growth that favour the defect most, with chemical potentials, counted from the elements at 0 K, of −1.28 eV for Mg and −0.28 eV for Si, in equilibrium with solid Mg₃As₂ from the Materials Project and solid MgAs₄ from the Materials Project. Under the conditions that favour it least, it costs 0.19 eV more. Where the energy is below zero, the defect would form until it had moved the Fermi level.", "At a charge of −1 the defect can capture an electron from the conduction-band bottom, which frees 1.14 eV. Its luminescence isn't settled, since its levels aren't, so these numbers are only for information. The atoms then move, by 1.7 amu^½ Å in mass-weighted distance, and give 0.28 eV to phonons, so the emission peaks at 0.86 eV. Of that relaxation, 0.07 eV is the correction for the cell's size, mostly for the ions' polarisation beyond it. The motion and its forces are only those within the cell. By the forces that set off that motion, the phonons' mean energy is 36 meV, and so the Huang–Rhys factor is 7.8. That makes the band 0.23 eV wide at half its height in the cold, and 0.30 eV at 300 K. The two states' parabolas cross 0.67 eV up, which is the classical barrier to capture without light. Any error in HSE06's gap passes into these energies.", "At a charge of +4 and +2 at least one starting structure didn't settle, or rearranged the whole cell, and is left out.", "These further numbers aren't settled. States at a charge of +4 and +2 aren't counted, since the whole cell rearranged. If they are counted, then by r²SCAN's own states, at +4, +3, +2, +1, 0, −1 and −2, without the trapped one, (+2/+1) lies 0.18 eV above the valence-band top, and the uncounted state at a charge of +4 misses being stable by 1.31 eV."]}, "run_times": {"this_property": ["Our DFT code, r²SCAN single point (8 atoms, 75 k-points): 7 s on 4 vCPUs (Intel Xeon).", "Our DFT code, HSE06 single point with band energies (8 atoms, 75 k-points, bands at 3 k-points): 53 s on 16 vCPUs (Intel Xeon).", "Our DFT code, r²SCAN single point with band energies (8 atoms, 5×5×5 k-mesh, bands at 4 k-points): 11 s on 4 vCPUs (Intel Xeon).", "Our DFT code, r²SCAN DFPT Γ-point phonons, permittivity and Born charges with their ground state (8 atoms, 75 k-points, 144-point k-mesh for the field's response in a reduced basis): 3.8 min on 16 vCPUs (Intel Xeon).", "pydefect, finite-size charge corrections, 27 runs: 2 to 4 s each on 4 vCPUs (AMD EPYC), summing to 78 s.", "Its runs, timed or not, include those on the perfect crystal, and any on an element, but not those behind its hull of competing phases."]}}